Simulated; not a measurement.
{"formula": "ZnTe", "space_group": "F-43m", "property": "the optical frequencies, with the atoms that move in each", "method": {"name": "lattice dynamics at Γ, starting from the crystal as relaxed in B3LYP", "program": "our DFT code", "run_in": "B3LYP", "as_run": ["Our DFT code calculated the vibrations at Γ by perturbation theory in B3LYP, for the relaxed crystal."], "in_general": "The harmonic frequencies at the zone centre of the primitive cell are calculated in the ground state's own method and magnetic order, for a metal or an insulator. They leave out the longitudinal shift, anharmonicity and the rest of the zone, so they can't show that a crystal is stable. Against 15 or more crystals' measurements, r²SCAN's and HSE06's highest frequency was typically 2 or 3% off, more if soft. Our DFT code gives the force constants, or VASP the forces on displaced atoms, from which our own scripts take them. The scripts impose the crystal's symmetry and the acoustic sum rule, and find the modes."}, "notes": ["Our DFT code calculated the vibrations at Γ by perturbation theory in B3LYP, for the relaxed crystal."], "structure": {"cell": {"a": 6.25}, "sites": [["Zn", "4a", 0, 0, 0], ["Te", "4c", 0.25, 0.25, 0.25]], "relaxed_in": "B3LYP", "starting_structure": "a measured one from the Crystallography Open Database"}, "values": {"lowest_optical_vibration_at_Γ_in_cm⁻¹": 161, "highest_vibration_at_Γ_without_the_longitudinal_shift_in_cm⁻¹": 161}, "notes_on_the_results": {"notes": ["Optical vibrations at Γ in cm⁻¹: 161 (×3). Its kinetic energy is 66% Zn and 34% Te. In a polar crystal these are the transverse frequencies.", "Each element's frequency in cm⁻¹, if one of its atoms moved in every primitive cell, all in step, with the other atoms held, as a root mean square over sites and directions: Zn 131 and Te 94. The root mean square of all the frequencies at Γ, with the three acoustic ones as zero, is 114 cm⁻¹."]}, "run_times": {"this_calculation": ["Our DFT code, B3LYP DFPT Γ-point phonons with their ground state (2 atoms, 7×7×7 k-mesh): 54 s on 16 vCPUs (Intel Xeon)."]}}